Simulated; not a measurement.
{"formula": "NiRuF5", "space_group": "C2/c", "property": "effective masses", "method": {"name": "r²SCAN+U without spin–orbit coupling or phonons, as the bare bands' conductivity masses, averaged over each edge's carriers at 300 K", "program": "The DFT code and BoltzTraP2 26.3.1"}, "notes": ["A carrier's mass is the harmonic mean over directions.", "The distance to the next band is the least at one k-point, among the states within 0.1 eV of the edge.", "The moments are held in their order, which a real crystal may have lost at 300 K. Another order, even of nearly the same energy, can halve or double a heavy mass.", "Values are capped at 50 mₑ. A heavier mass is only rough, and the interpolation's noise can make it far too light.", "These masses can depend strongly on the U, and with the same U two codes differed by a quarter in one of our tests. Real carriers in such a crystal may hop as small polarons, which are left out.", "The remaining notes are on the crystal's structure and ground state.", "r²SCAN+U can choose the wrong magnetic order, or give one to a crystal that really has none."], "caution": "Some of these results are doubtful; see the notes after them.", "structure": {"cell": {"a": 7.83, "b": 6.932, "c": 7.922, "beta": 116.93}, "sites": [["Ni", "4e", 0, 0.0954, 0.25], ["Ru", "4c", 0.25, 0.25, 0], ["F", "4e", 0, 0.7916, 0.25], ["F", "8f", 0.1097, 0.2862, 0.15], ["F", "8f", 0.2105, 0.0317, 0.4992]], "relaxed_in": "r²SCAN+U (U = 2.4 eV on Ni)", "starting_structure": "a calculated one from the Alexandria database"}, "values": {"electron_mass_mₑ": 7.3, "electron_masses_by_direction_mₑ": {"along [101]": 2.7, "along [10−1]": 32, "along b": "over 50"}, "electron_density_of_states_mass_mₑ": 11, "effective_density_of_conduction_states_at_300_K_per_cm3": 9.6e+20, "distance_to_the_next_conduction_band_of_its_spin_eV": 0.0, "hole_mass_mₑ": 4.9, "hole_masses_by_direction_mₑ": {"along [101]": 1.7, "along [10−1]": 45, "along b": "over 50"}, "hole_density_of_states_mass_mₑ": 9.7, "effective_density_of_valence_states_at_300_K_per_cm3": 7.6e+20, "distance_to_the_next_valence_band_of_its_spin_eV": 0.27}, "ground_state": {"method": "r²SCAN+U", "program": "dft", "energy_above_hull_meV_per_atom": 172, "magnetic_order": "antiferromagnetic", "kind_of_order_is_decided_in_this_method": false}, "notes_on_the_results": {"notes": ["Electrons: 2.72 mₑ along [101], 32.0 along [10−1] and 110 along b, with a harmonic mean of 7.35. Their density-of-states mass, with all bands and valleys, is 11.4 mₑ. At the edge's own wavevector, the next band of its spin lies 0.08 eV higher. Among the states within 0.1 eV of the edge, that vertical distance falls to zero.", "Holes: 1.69 mₑ along [101], 45.1 along [10−1] and 5400 along b, with a harmonic mean of 4.89. Their density-of-states mass, with all bands and valleys, is 9.69 mₑ. At the edge's own wavevector, the next band of its spin lies 0.37 eV lower. Among the states within 0.1 eV of the edge, that vertical distance falls to about 0.27 eV.", "The gap of these bands, 0.75 eV, is well under HSE06's, 2.56, but HSE06 can overstate the gaps of such compounds, so either may be the nearer.", "The magnetic cell is twice as large as the crystal's primitive cell. That folds the bands, so the next band can be the same one, brought from another wavevector.", "The remaining notes are on the crystal's structure and ground state.", "The magnetic order is undecided, since the lowest states are too close to rank with confidence.", "The crystal has moments on Ru, which has no U, and in our tests on such compounds the gap in r²SCAN+U was typically a third of HSE06's.", "The ground state leaves out spin–orbit coupling, which is strong on Ru, and can change or remove the moments, and with them the order and any gap."], "on_the_method": {"known_error": "We have no test on magnets or on bands as narrow as its electrons' and holes', whose masses depend strongly on the functional and the U, and whose real carriers often hop as small polarons."}}, "run_times": {"this_property": ["r²SCAN+U single point with band energies, 6 runs (28 atoms, 96 k-points, spin-polarised): from 47 s (bands at 44 k-points) to 2.1 min (bands at 276 k-points) on 16 vCPUs (AMD EPYC), summing to 9.0 min.", "BoltzTraP2, band interpolation and Boltzmann transport (28 atoms, 12 bands, 632 irreducible k-points): 24 s on 4 vCPUs (AMD EPYC).", "Together these used 2.4 vCPU-hours."]}}